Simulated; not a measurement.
{"formula": "CuSb2F8", "space_group": "C2/m", "property": "magnetic ground state among collinear orders", "method": {"name": "r²SCAN+rVV10", "program": "dft", "known_error": "On insulators without a U in our tests, it told rightly whether a magnet has a net moment or is an antiferromagnet in 124 of 135, missed measured ordered moments by 0.4 μB on average, and gave an order to 9 of 22 that really have none. Its competing phases and elements may have used any of our builds. Put on one zero, their energies agreed within 0.13 meV per atom in nine of ten, but about one magnetic run in fifty ended in another state."}, "notes": ["The moments are spins alone, and a site's is that within a sphere whose radius is about 0.4 of its atom's shortest bond.", "A label such as F1 counts that element's sites, in the structure's order.", "The values with spin–orbit coupling rest on a further run, with no atom moved and the spins started along c. All the others leave it out.", "Without a U, the gap in r²SCAN+rVV10 of a compound with moments on an open d shell can be several times too narrow."], "caution": "Some of these results are doubtful; see the notes after them.", "structure": {"cell": {"a": 9.626, "b": 7.507, "c": 4.766, "beta": 106.62}, "sites": [["Cu", "2a", 0, 0, 0], ["Sb", "4i", 0.3001, 0, 0.5724], ["F", "4i", 0.1167, 0, 0.7572], ["F", "4i", 0.3889, 0, 0.2414], ["F", "8j", 0.1552, 0.1684, 0.2992]], "relaxed_in": "r²SCAN+rVV10", "starting_structure": "a calculated one from the Alexandria database"}, "values": {"magnetic_order": "antiferromagnetic", "kind_of_order_is_decided_in_this_method": true, "net_moment_μB_per_formula_unit": 0.0, "site_moments_μB": {"Cu": [0.74, -0.74], "F1": [0.05, -0.05]}, "with_spin_orbit": {"sizes_of_spin_moments_μB": {"Cu": 0.74}}, "without_it_on_the_same_k_points": {"sizes_of_spin_moments_μB": {"Cu": 0.74}}, "list_of_orders": [{"order": "the ground state's order (spins opposed in all of the Cu–Cu pairs at 4.77 Å and all at 6.10 Å)", "energy_meV_per_magnetic_atom": -1.8}, {"order": "spins opposed in all of the Cu–Cu pairs at 4.77 Å and half at 6.10 Å", "energy_meV_per_magnetic_atom": -1.1}, {"order": "spins opposed in none of the Cu–Cu pairs at 4.77 Å and all at 6.10 Å", "energy_meV_per_magnetic_atom": -0.7}, {"order": "spins opposed in all of the Cu–Cu pairs at 4.77 Å and none at 6.10 Å", "energy_meV_per_magnetic_atom": -0.4}, {"order": "parallel spins", "energy_meV_per_magnetic_atom": 0}]}, "ground_state": {"method": "r²SCAN+rVV10", "program": "dft", "energy_above_hull_meV_per_atom": 73}, "notes_on_the_results": {"notes": ["By their coarse meshes of k-points, the list's energies can be several meV off.", "Spins are opposed in all of the Cu–Cu pairs at 4.77 Å and in all at 6.10 Å.", "This is the lowest state found from seven collinear starts. The list's distances and energies, per Cu, are from rougher runs with fewer k-points, on the structure relaxed from parallel spins. With the full k-points, and relaxed only where that promised a gain, this state lies 1.8 meV per Cu below parallel spins. Relaxing this order promised next to no gain, so its structure is the one to which the parallel start relaxed. The list leaves out further states, from −0.4 up."]}}